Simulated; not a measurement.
{"formula": "BaNiNp2S4", "space_group": "Cmcm", "property": "orbital make-up of the electronic states", "method": {"name": "r²SCAN, with Löwdin's projections of the states", "program": "our DFT code", "known_error": "In our tests on 61 crystals, our DFT code and VASP agreed within 0.05 eV on a centre and 1 point on a share nine times in ten, but another choice of orbitals often changes a share by 10 to 60% of itself, and typically moves a centre by 0.1 eV, or by 0.3 for an early metal's d and 0.7 for a metal's p."}, "notes": ["Our DFT code projects the states on free atoms' orbitals, made orthogonal by Löwdin's method, and our own script averages over energy, so counts and shares are approximate.", "A shell's centre is the mean energy of the middle 80% of its filled states, over all its element's atoms, and its marks are the means around their 10% and 90% points. Its count includes its share of the bonds, so a formally empty shell has one too.", "Energies are from the Fermi level, and states are counted down to −12 eV, or −17 for Ba 5p, Np 6d and S 3p. A shell may have gaps between its marks, so its centre is a mean and needn't be a level. Weight in a distant band can pull a mark far out, and the centre too.", "In reality the 5f states of Np are much changed by spin–orbit coupling and by correlation, which are left out, so their figures are only a rough guide.", "Densities of states are of both spins, and are converged to about 5%, except beside narrow peaks and in dips. Those at the Fermi level are averaged over about 0.1 eV, so beside a steep edge they take in its tail.", "The rest of the states lies in shells that aren't named, such as most elements' outer s, or in no orbital, as between the atoms. Most metals' empty p shells aren't projected on, so their neighbours' counts and shares take in part of that weight.", "The empty d shell of Ba is projected on for the shares, and not for the counts.", "The d shells of Ba and Np are wide enough to take in part of the neighbours' states, so their weight in the filled states and at the Fermi level can be too high.", "These states are calculated without spin–orbit coupling, which would split Ba 5p.", "The remaining notes are on the crystal's structure and ground state.", "A partly filled 5f shell has several states in r²SCAN, and a calculation can end in one that is up to 0.1 eV per atom above the lowest, with another gap and another ranking of the magnetic orders. In our tests, r²SCAN's volumes for metals with moments on uranium, plutonium or americium ran from 6% too small to 15% too large.", "The ground state's moments on neptunium are the spins alone, without the orbital moments that spin–orbit coupling brings. The real moments on neptunium, and their order, may be quite different, and in many such metals they vanish.", "DFT can miss strong correlation in the 5f bands of neptunium, so the real states at the Fermi level may be quite different.", "r²SCAN can give a metal moments that are too large, or that the real one lacks, and can choose the wrong order."], "caution": "The crystal's structure or ground state is in some doubt; see the notes after the results.", "values": {"filled_shells": {"Ba 5p": {"electrons_per_atom": 6.0, "centre_eV": -13.96, "lower_mark_eV": -14.9, "upper_mark_eV": -13.1}, "Ni 3d": {"electrons_per_atom": 8.9, "centre_eV": -1.41, "lower_mark_eV": -3.8, "upper_mark_eV": -0.6}, "Np 6d": {"electrons_per_atom": 2.2, "centre_eV": null, "lower_mark_eV": null, "upper_mark_eV": -1.1}, "Np 5f": {"electrons_per_atom": 4.2, "centre_eV": -0.93, "lower_mark_eV": -2.3, "upper_mark_eV": -0.5}, "S 3p": {"electrons_per_atom": 4.7, "centre_eV": -4.34, "lower_mark_eV": -5.6, "upper_mark_eV": -2.9}}, "states_at_the_fermi_level_per_eV_per_atom": 0.12, "mean_states_per_eV_per_atom_in_ranges_from_the_fermi_level": {"−1.5 to 0 eV": 1.32, "−0.3 to 0 eV": 0.23, "0 to 0.3 eV": 0.11, "0 to 1.5 eV": 0.66}, "shares_at_the_fermi_level_percent": {"Np 5f": 35, "Ni 3d": 26, "Np 6d": 17, "S 3p": 15, "Ba 5d": 3, "the rest": 4}, "states_at_the_fermi_level_per_eV_per_atom_of_its_element": {"Ba 5d": 0.025, "Ni 3d": 0.24, "Np 6d": 0.078, "Np 5f": 0.16, "S 3p": 0.034}}, "structure": {"cell": {"a": 4.015, "b": 13.592, "c": 13.648}, "sites": [["Ba", "4c", 0, 0.1011, 0.25], ["Ni", "4c", 0, 0.8366, 0.25], ["Np", "8f", 0, 0.3637, 0.0622], ["S", "4a", 0, 0, 0], ["S", "4c", 0, 0.4269, 0.25], ["S", "8f", 0, 0.268, 0.6203]], "relaxed_in": "r²SCAN", "starting_structure": "a calculated one from the Alexandria database"}, "ground_state": {"method": "r²SCAN", "program": "our DFT code", "energy_above_hull_meV_per_atom": 34, "magnetic_order": "ferromagnetic", "kind_of_order_is_decided_in_this_method": false}, "notes_on_the_results": {"notes": ["Part of Np 6d lies far down, among the s bands, which pull its lower mark down to −13.8 eV, and can pull its centre too, which comes out at −5.03 eV, so neither is given as a value.", "Within 1.5 eV of the Fermi level the density of states, per eV and atom and averaged over about 0.1 eV, is highest (2.38) at −0.95 eV. It stays above half of that from −1.58 to −0.58 eV, which reaches beyond those 1.5 eV. Within 1.5 eV of the Fermi level it is lowest (0.10) at +0.10 eV.", "The remaining notes are on the crystal's structure and ground state.", "The magnetic order is undecided, since the lowest states are too close to rank with confidence.", "Spin–orbit coupling takes the ground state's density of states at the Fermi level from 0.12 to 0.14 per eV per atom."]}, "run_times": {"this_property": ["Our DFT code, r²SCAN single point with density of states, 2 runs (16 atoms, 243 k-points, 1,445-point k-mesh for the density of states, spin-polarised): 5.7 to 5.9 min each on 16 vCPUs (Intel Xeon).", "Of these, the runs added for the analysis of the shells (methods run: r²SCAN) used 94 vCPU-minutes.", "Of these, the runs added for the analysis of the Fermi level (methods run: r²SCAN) used 90 vCPU-minutes.", "A calculation may also rest on runs that weren't added for it."]}}